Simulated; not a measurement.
{"series": "Al(CH3)3Cl* + Ti(CH3)Cl2* → Ti(CH3)2Cl2* + Al(CH3)2Cl*, on the clean faces of conductors", "what_changes": "the face", "about": "These values are gathered from the members' own records, and the series may have further members that aren't given here. A pair of members is compared in the methods that have both. The methods disagree on it if two put it in opposite orders, each by more than any stated margin, and it's otherwise too close to tell if one is within that margin. Signs are counted likewise. A percentage is null where the mean size is within the margin. Agreement between methods doesn't show that they're right.", "quantities": [{"quantity": "the reaction's energy, in eV", "methods_and_checks": ["Plane-wave PAW DFT. rev-vdW-DF2 made the structures and vibrations, from starts that learned potentials proposed, and r²SCAN+rVV10, optB88-vdW and RPBE are single points on those structures. optB88-vdW is close kin to rev-vdW-DF2, so their agreement shows little, and RPBE has no dispersion, so it binds large fragments too weakly. A star marks what is adsorbed. Each fragment is alone in its cell on a clean face, where a film that grows is crowded and rough. Energies are electronic, with no zero-point energy unless they say so. Against 9 binding energies of H, O and small molecules on Ru, Rh and Ir, derived from measurements, the mean absolute error was 0.33 eV (29% of the mean size) in rev-vdW-DF2, 0.49 (43%) in r²SCAN+rVV10, 0.33 (29%) in optB88-vdW and 0.29 (25%) in RPBE. In rev-vdW-DF2, all of them were too strong. RPBE's error is mostly that of NH₃ and two alkanes, which it binds too weakly or not at all. In rev-vdW-DF2, 7 differences between them of over 0.2 eV (0.61 on average) were 25% off, and 100% had the right sign. So rev-vdW-DF2 missed our pass mark (0.2 eV and 25%, with differences under 50% off and 85% right in sign). Trends between faces are barely tested. No measured case had a halogen, a precursor or a large ligand, or was on Mo or a compound. In all 26 whole reactions that were checked against tabulated enthalpies (of metal halides, carbonyls and RuO₄), all four methods put the way from the gaseous precursor to the film too far uphill, by a mean 1.6 to 1.9 eV a molecule (47% to 57% of the mean size). Their spread doesn't show this error, and how it's shared among the steps is unknown."], "members": [{"member": "Al₃Ti(110)", "note": "Ti(CH3)Cl2* has a moment in r²SCAN+rVV10 that differs from rev-vdW-DF2's by over 2 μB, so that energy may include the slab's own magnetism. ", "rev-vdW-DF2": -0.61, "r²SCAN+rVV10": -0.51, "optB88-vdW": -0.5, "RPBE": -0.21}, {"member": "γ-TiAl(110)", "note": "Ti(CH3)Cl2* has a moment, but r²SCAN+rVV10 would make the whole slab a magnet. So that method ran without spin, and its energy includes rev-vdW-DF2's change with spin, of -0.01 eV. Ti(CH3)Cl2* has a moment in RPBE that differs from rev-vdW-DF2's by over 2 μB, so that energy may include the slab's own magnetism.", "rev-vdW-DF2": -0.87, "r²SCAN+rVV10": -1.04, "optB88-vdW": -0.76, "RPBE": -0.44}]}, {"quantity": "the barrier, as the rise from the reactants to the highest of them, the top and the products, in eV"}]}